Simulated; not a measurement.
{"title": "an adsorbed TiBr₂ taking Br from the terrace, and leaving as TiBr₃, on Ti(0001) with 1 Br on the cell's terrace", "sort": "a metal adatom's uptake of a ligand, and its desorption", "process": "chemical etching, by neutral molecules or atoms in a vacuum, with no ions, light or solvent", "equation": "*TiBr₂ + *Br → TiBr₃(g)", "notation": "A star marks an atom or group that is bound to the metal, and (g) one molecule in the gas. The adatom is written with every ligand that touches it, whether or not that also touches the terrace.", "surface": "Ti(0001), with one Ti adatom as *TiBr₂, and 1 further Br on the terrace in each cell (0.8 per nm²). A learned potential relaxed 240 arrangements, and DFT 3 of the lowest that have just those ligands on the adatom, a further Br near it and a whole terrace. The lowest that kept those ligands and the terrace in DFT is used, and another form may be lower.", "series": [{"series": "A metal's adatom takes a ligand from the terrace and desorbs (the element that it takes: Br; the atoms of that element that it already has: 2; its other ligands, which are O atoms: 0; the atoms of that element on the cell's terrace: 1)", "what_changes": "the metal and its face", "here": "Ti on Ti(0001)"}, {"series": "A metal's adatom takes a ligand from the terrace and desorbs (the metal and its face: Ti on Ti(0001); the atoms of that element that it already has: 2; its other ligands, which are O atoms: 0; the atoms of that element on the cell's terrace: 1)", "what_changes": "the element that it takes", "here": "Br"}, {"series": "A metal's adatom takes a ligand from the terrace and desorbs (the metal and its face: Ti on Ti(0001); the element that it takes: Br; its other ligands, which are O atoms: 0; the atoms of that element on the cell's terrace: 1)", "what_changes": "the atoms of that element that it already has", "here": 2}, {"series": "A metal's adatom takes a ligand from the terrace and desorbs (the metal and its face: Ti on Ti(0001); the element that it takes: Br; the atoms of that element that it already has: 2; its other ligands, which are O atoms: 0)", "what_changes": "the atoms of that element on the cell's terrace", "here": 1}], "method": {"slab": "The slab was cut from the bulk crystal, with 4 atomic layers. The lowest 2 are held at the bulk's places. For this record DFT relaxed all but the 32 held atoms of the slab's 68 (Ti₆₅Br₃), in a periodic cell of 11.71 by 11.71 Å at 120° (1.19 nm²) that is 22.5 Å high.", "dft": "Plane-wave PAW DFT, with a cutoff of 510 eV (around which the plane waves fade out), a 3×3 mesh of k-points centred on Γ, Gaussian smearing of 0.2 eV and a dipole correction. Each gas is one molecule in a box, at the same cutoff. Structures were converged on r²SCAN+rVV10's own forces, to 0.03 eV/Å unless a doubt says otherwise, by our optimiser, in which a learned potential only chooses the next point. Each energy is then a single point with a search for lower electronic states, magnetic ones included. That search keeps the metal's magnetic order.", "search": "Paths were searched with the potential PET-MAD (PET-MAD-S 1.6, learned from r²SCAN without spin), with D3(BJ) added. From 2 choices of reacting atoms it relaxed 96 poses with the bonds half made, tried to climb from 5 of them to saddles, and drove the bonds from 10 other starts, and found 9 paths, repeats included. The choices were of these sorts: with Br pulled along the terrace; with Br pulled off the terrace. One of the lowest paths was then tried in DFT. Each saddle has a negative curvature in DFT, and was followed down on both sides. A lower path, or another reaction altogether, may exist. Beside those counts, a second search from 24 new starts, with another learned potential, offered DFT one further path. The path that is given came from it.", "zero_point_terms": "They are harmonic, from the vibrations of 9 atoms at and around the reacting bonds, with all the others held.", "warnings": "The optimiser's points go through the program's interface for dynamics, which can warn of a trajectory's energy whenever the search jumps to an unrelated structure. A real change of electronic state at a given structure shows against its single point, and is then listed as a doubt."}, "known_errors": ["This sort of step hasn't been checked against measurements. In a related check of 14 measured bonds of H, O, Cl and I atoms to metals, r²SCAN+rVV10 overbound by a mean 12% (28% in the four with a halogen), where RPBE erred by 5%.", "In 25 such steps whose site and path were searched again, from other seeds and harder, the barrier moved by a mean 0.09 eV (16%). It fell by 0.1 to 0.2 eV in four, and rose by 0.1 to 0.5 eV in six. ", "Energies are electronic ones, extrapolated to no smearing, with no zero-point, thermal or entropy terms and no spin–orbit coupling. They hold for this slab and coverage, and the slab's size wasn't varied for this case.", "The adatom stands for one that a step edge, an ion or earlier etching has supplied, and the cost of making it isn't included. Real metals often etch through a thicker reacted layer, or as dimers and trimers, which weren't calculated."], "doubts": ["The leaving molecule has an open shell, for which semilocal DFT without spin–orbit coupling is less sure. That bears only on the energies to the gas.", "Some of these results are doubtful; see the notes after them."], "reacting_bonds": {"mechanism_searched": "The adatom binds one more Br, which may also stay bound to the terrace. The path ends at the adsorbed TiBr₃, if that has a minimum, and the desorption is then given only as an energy.", "bonds_to_form": ["Ti65–Br68"], "bonds_free_to_break_or_stay": ["Ti49–Br68", "Ti61–Br68", "Ti64–Br68"]}, "outcome": "One saddle was found on the path. The step's largest rise is from the surface before the step to the products apart. Another ligand's bond also changes on the way, so the path isn't that of this uptake alone. At the path's end the new ligand is on 3 terrace atoms.", "values": [{"quantity": "barrier, on a path with further reactions", "definition": "The energy of the saddle less that of the surface before the step.", "eV": {"r²SCAN+rVV10": 0.21, "rev-vdW-DF2": 0.23, "RPBE": 0.28}, "agreement": "The slab's 2 methods with dispersion span 0.02 eV, or 10% of r²SCAN+rVV10's value.", "zero_point_term_to_add_eV": {"r²SCAN+rVV10": -0.02}}, {"quantity": "reverse barrier, with further reactions", "definition": "The energy of the saddle less that of the path's end. It isn't that of the equation as written, since other bonds have changed too (in the path's end, Ti65–Br66 parted).", "eV": {"r²SCAN+rVV10": 0.06, "rev-vdW-DF2": 0.02, "RPBE": 0.06}, "agreement": "The slab's 2 methods with dispersion span 0.04 eV.", "zero_point_term_to_add_eV": {"r²SCAN+rVV10": -0.01}}, {"quantity": "largest rise", "definition": "Each method's own largest rise from one state to a later one, between the reactants and the products, among the states that it calculated. In r²SCAN+rVV10 it's from the surface before the step to the products apart.", "eV": {"r²SCAN+rVV10": 5.24, "rev-vdW-DF2": 5.42, "RPBE": 3.78}, "agreement": "The slab's 2 methods with dispersion span 0.18 eV, or 3% of r²SCAN+rVV10's value.", "zero_point_term_to_add_eV": {"r²SCAN+rVV10": -0.03}}, {"quantity": "reaction energy", "definition": "The energy of the products apart less that of the surface before the step. It's negative where the step releases energy. The surface after was relaxed from this path's end, and may not be in its lowest form.", "eV": {"r²SCAN+rVV10": 5.24, "rev-vdW-DF2": 5.42, "RPBE": 3.78}, "agreement": "The slab's 2 methods with dispersion agree on the sign, and span 0.18 eV, or 3% of r²SCAN+rVV10's value. RPBE, without dispersion, has the same sign as r²SCAN+rVV10.", "zero_point_term_to_add_eV": {"r²SCAN+rVV10": -0.03}}, {"quantity": "reaction energy before anything leaves, with further reactions", "definition": "The energy of the path's end less that of the surface before the step. The path's end may not be the adsorbed product's lowest form. It isn't that of the equation as written, since other bonds have changed too (in the path's end, Ti65–Br66 parted).", "eV": {"r²SCAN+rVV10": 0.15, "rev-vdW-DF2": 0.21, "RPBE": 0.22}, "zero_point_term_to_add_eV": {"r²SCAN+rVV10": -0.01}}, {"quantity": "desorption energy of what leaves, with further reactions", "definition": "The energy of the products apart less that of the path's end. It includes the surface's relaxation afterwards, and no barrier to it was searched for. The path's end may not be the adsorbed product's lowest form. It isn't that of the equation as written, since other bonds have changed too (in the path's end, Ti65–Br66 parted).", "eV": {"r²SCAN+rVV10": 5.09, "rev-vdW-DF2": 5.21, "RPBE": 3.55}, "agreement": "The slab's 2 methods with dispersion agree on the sign, and span 0.12 eV, or 2% of r²SCAN+rVV10's value. RPBE, without dispersion, has the same sign as r²SCAN+rVV10.", "zero_point_term_to_add_eV": {"r²SCAN+rVV10": -0.02}}, {"quantity": "reaction energy to the lowest adsorbed product found", "definition": "The energy of the lowest adsorbed product of a separate search, to which no path was calculated, less that of the surface before the step. In it the adatom is on 3 terrace atoms, and has Br at 2.58 Å (on 2 terrace atoms), Br at 2.58 Å (on 2 terrace atoms) and Br at 2.67 Å (on 2 terrace atoms).", "eV": {"r²SCAN+rVV10": 0.32, "rev-vdW-DF2": 0.36, "RPBE": 0.3}}, {"quantity": "desorption energy from the lowest adsorbed product found", "definition": "The energy of the products apart less that of this adsorbed product. No barrier to it was searched for.", "eV": {"r²SCAN+rVV10": 4.91, "rev-vdW-DF2": 5.06, "RPBE": 3.48}, "agreement": "The slab's 2 methods with dispersion agree on the sign, and span 0.15 eV, or 3% of r²SCAN+rVV10's value. RPBE, without dispersion, has the same sign as r²SCAN+rVV10."}], "notes": ["rev-vdW-DF2's values are less sure, since the program warned of the surface before the step, the saddle, the path's end and the surface after the step (unconfirmed state).", "In rev-vdW-DF2 the atoms' moments differ much from r²SCAN+rVV10's in the surface before the step, the saddle, the path's end and the surface after the step.", "In RPBE the atoms' moments differ much from r²SCAN+rVV10's in the surface before the step, the saddle, the path's end and the surface after the step."], "states": {"about": "All of these are r²SCAN+rVV10's, unless a key names another method. An atom's number is its place in the cell, and a bonded neighbour is any atom within about 1.3 times the sum of the covalent radii, which at a saddle can be a mere contact. Energies count from the surface before the step, with any arriving gas far away. An imaginary wavenumber is from DFT's curvature along a direction that the optimiser's model gave, so its size is a lower limit. Bader's charges are left out where their basins were doubtful, and on a slab with covalent bonds between like atoms, where their signs can mislead. Löwdin's are on another scale, and are too positive by the electrons that their orbitals miss, as their mean shows. Atoms' moments are Hirshfeld's. Where a molecule has no bound empty level, its LUMO is a state of its box. A d band's centre is taken from 10 eV below the Fermi level to 5 eV above. The dipole is the whole cell's, and is positive where its positive end is on top.", "in_order": [{"state": "the surface before the step", "is": "a minimum", "energy_eV": 0.0, "lengths_Å": {"Ti65–Br68": 4.43, "Ti49–Br68": 2.67, "Ti61–Br68": 2.65, "Ti64–Br68": 2.67}, "bonded_neighbours_Å": {"Ti49": "Br68 2.67, 10 Ti at 2.73 to 3.31", "Ti61": "Br68 2.65, 9 Ti at 2.78 to 3.04", "Ti64": "Br68 2.67, 9 Ti at 2.80 to 3.11", "Ti65": "Ti54 2.32, Ti58 3.22, Ti53 3.24, Ti49 3.31, Ti59 3.31, Ti55 3.36, Ti50 3.37, Br66 2.58, Br67 2.59", "Br68": "Ti61 2.65, Ti49 2.67, Ti64 2.67"}, "loewdin_charges_e": {"Ti49": 0.28, "Ti61": 0.25, "Ti64": 0.29, "Ti65": 0.42, "Br68": -0.3, "mean of all atoms": 0.16}, "moments_muB": {"cell": 5.78, "Ti49": -0.86, "Ti61": -1.11, "Ti64": -1.25, "Ti65": 0.86, "Br68": -0.14}, "work_function_eV": 3.82, "d_band_centres_from_the_fermi_level_eV": {"Ti49": 1.02, "Ti61": 0.95, "Ti64": 0.97, "Ti65": 0.92}, "cell's_moment_by_method_muB": {"r²SCAN+rVV10": 5.8, "rev-vdW-DF2": 12.0, "RPBE": 6.7}, "dipole_e_Å": 0.18}, {"state": "the path's start", "is": "a minimum", "energy_eV": 0.0, "lengths_Å": {"Ti65–Br68": 4.43, "Ti49–Br68": 2.67, "Ti61–Br68": 2.65, "Ti64–Br68": 2.67}}, {"state": "the saddle", "is": "a saddle", "energy_eV": 0.21, "lengths_Å": {"Ti65–Br68": 3.39, "Ti49–Br68": 2.65, "Ti61–Br68": 2.68, "Ti64–Br68": 3.8}, "angles_deg": {"Ti49–Br68–Ti65": 64, "Ti61–Br68–Ti65": 120, "Ti64–Br68–Ti65": 116}, "imaginary_wavenumber_per_cm": 39, "bonded_neighbours_Å": {"Ti49": "Br68 2.65, 10 Ti at 2.73 to 3.28", "Ti61": "Br68 2.68, 9 Ti at 2.80 to 3.04", "Ti64": "9 Ti at 2.76 to 3.08", "Ti65": "Ti54 2.29, Ti50 3.20, Ti55 3.26, Ti49 3.28, Ti53 3.31, Ti58 3.36, Ti59 3.37, Br67 2.59, Br66 2.88", "Br68": "Ti49 2.65, Ti61 2.68, Ti50 2.77"}, "loewdin_charges_e": {"Ti49": 0.26, "Ti61": 0.26, "Ti64": 0.23, "Ti65": 0.45, "Br68": -0.31, "mean of all atoms": 0.16}, "moments_muB": {"cell": 6.38, "Ti49": -0.86, "Ti61": -1.11, "Ti64": -1.46, "Ti65": 0.99, "Br68": -0.12}, "work_function_eV": 3.78, "dipole_e_Å": 0.2, "other_bonds_since_the_reactants": "Ti50–Br68 and Ti51–Br66 formed"}, {"state": "the path's end", "is": "a minimum", "energy_eV": 0.15, "lengths_Å": {"Ti65–Br68": 2.71, "Ti49–Br68": 2.68, "Ti61–Br68": 3.04, "Ti64–Br68": 4.15}, "bonded_neighbours_Å": {"Ti49": "Br68 2.68, 10 Ti at 2.70 to 3.05", "Ti61": "9 Ti at 2.79 to 3.02, Br68 3.04", "Ti64": "9 Ti at 2.75 to 3.05", "Ti65": "Ti54 2.34, Ti49 3.04, Ti53 3.08, Ti50 3.27, Ti58 3.42, Br67 2.59, Br68 2.71", "Br68": "Ti49 2.68, Ti65 2.71, Ti50 2.73, Ti61 3.04"}, "loewdin_charges_e": {"Ti49": 0.23, "Ti61": 0.25, "Ti64": 0.22, "Ti65": 0.46, "Br68": -0.3, "mean of all atoms": 0.17}, "moments_muB": {"cell": 6.41, "Ti49": -0.73, "Ti61": -1.26, "Ti64": -1.49, "Ti65": 0.99, "Br68": -0.09}, "work_function_eV": 3.73, "dipole_e_Å": 0.24, "other_bonds_since_the_reactants": "Ti50–Br68 and Ti51–Br66 formed, and Ti65–Br66 parted"}, {"state": "the surface after the step", "is": "a minimum", "bonded_neighbours_Å": {"Ti49": "9 Ti at 2.77 to 2.93", "Ti61": "9 Ti at 2.77 to 2.93", "Ti64": "9 Ti at 2.77 to 2.93"}, "loewdin_charges_e": {"Ti49": 0.2, "Ti61": 0.2, "Ti64": 0.2, "mean of all atoms": 0.18}, "moments_muB": {"cell": 0.58, "Ti49": -1.5, "Ti61": -1.5, "Ti64": -1.5}, "work_function_eV": 4.06, "cell's_moment_by_method_muB": {"r²SCAN+rVV10": 0.6, "rev-vdW-DF2": 13.9, "RPBE": 1.9}, "dipole_e_Å": 0.01}, {"state": "the leaving gas", "is": "a molecule of TiBr₃", "lengths_Å": {"Ti65–Br68": 2.34}, "bonded_neighbours_Å": {"Ti65": "Br68 2.34, Br66 2.34, Br67 2.34", "Br68": "Ti65 2.34"}, "bader_charges_e": {"Ti65": 1.65, "Br68": -0.55}, "loewdin_charges_e": {"Ti65": 1.02, "Br68": -0.3, "mean of all atoms": 0.03}, "moments_muB": {"molecule": 1.0, "Ti65": 1.06}, "homo_lumo_gap_eV": {"r²SCAN+rVV10": 1.95}}]}, "structures": {"about": "Positions in Å of the reacting groups and the atoms that hold them, with the vacuum along +z. The minima and saddles are r²SCAN+rVV10's. The slab is periodic in its plane, so two bonded atoms may be printed a cell apart.", "the path's start": "Ti49 1.56 0.96 13.04; Ti50 0.08 3.45 13.13; Ti51 -1.48 5.91 12.91; Ti53 4.30 0.92 13.08; Ti54 2.93 3.39 12.47; Ti55 1.48 5.86 13.14; Ti58 5.75 3.43 13.10; Ti59 4.33 5.81 12.99; Ti61 -1.47 0.89 12.95; Ti64 -0.02 -1.72 13.09; Ti65 3.01 3.35 14.80; Br66 0.85 4.57 15.50; Br67 5.18 2.09 15.41; Br68 -0.01 0.12 15.03", "the saddle": "Ti49 1.57 0.94 13.01; Ti50 0.05 3.36 13.11; Ti51 -1.43 5.89 13.09; Ti53 4.30 0.98 13.14; Ti54 2.88 3.39 12.48; Ti55 1.56 5.89 13.01; Ti58 5.72 3.44 13.14; Ti59 4.34 5.84 13.00; Ti61 -1.47 0.87 12.99; Ti64 0.01 -1.71 13.00; Ti65 2.79 3.43 14.77; Br66 0.42 5.01 15.22; Br67 4.98 2.24 15.48; Br68 0.05 1.45 15.12", "the path's end": "Ti49 1.58 0.92 12.99; Ti50 0.05 3.42 13.14; Ti51 -1.51 5.94 13.02; Ti53 4.29 0.95 13.07; Ti54 2.89 3.36 12.52; Ti55 1.55 5.87 13.07; Ti58 5.75 3.42 13.13; Ti59 4.35 5.84 13.01; Ti61 -1.41 0.88 13.02; Ti64 0.00 -1.69 12.98; Ti65 2.81 3.00 14.83; Br66 -0.03 5.33 15.11; Br67 5.16 2.09 15.43; Br68 0.44 1.75 15.27"}, "notes_on_the_results": {"doubts": ["This slab's lowest state is magnetic in r²SCAN+rVV10, and more weakly so in RPBE, which wasn't checked against a measurement.", "By the path's end, Ti65–Br66 parted too. The equation doesn't show that, and the energies include it."]}, "run_times": ["search for an adatom's site with the learned potential PET-MAD and D3(BJ), 2 runs (68 atoms): 481 to 613 s each on 16 vCPUs (AMD EPYC).", "r²SCAN+rVV10 relaxation, with the learned potential PET-MAD choosing the steps, 8 runs (64 to 68 atoms): 288 to 2,264 s each on 32 vCPUs (AMD EPYC, Intel Xeon).", "r²SCAN+rVV10 single point, with a search for lower electronic states, 11 runs (64 to 68 atoms): 308 to 1,134 s each on 32 vCPUs (AMD EPYC, AMD EPYC 9755, Intel Xeon).", "r²SCAN+rVV10 relaxations of a molecule in the DFT code, from several shapes and spins (4 atoms): 339 s on 8 vCPUs (Intel Xeon).", "search for the step's paths with the learned potential PET-MAD and D3(BJ) (68 atoms): 634 s on 16 vCPUs (Intel Xeon).", "starts for a second search with the learned potential PET-MAD and D3(BJ) (68 atoms): 198 s on 8 vCPUs (AMD EPYC).", "searches for saddles and their ends with a learned potential, and not DFT (68 atoms): 11 s on one shared H100.", "single points on a second search's paths with the learned potential PET-MAD and D3(BJ) (68 atoms): 56 s on 4 vCPUs (Intel Xeon).", "r²SCAN+rVV10 search for saddles and their ends in the DFT code, with the learned potential PET-MAD choosing the steps (68 atoms): 3,122 s on 32 vCPUs (Intel Xeon).", "r²SCAN+rVV10 relaxation of a molecule in the DFT code, with the learned potential PET-MAD choosing the steps, 2 runs (4 atoms): 30 to 37 s each on 8 vCPUs (AMD EPYC).", "r²SCAN+rVV10 single point of a molecule in the DFT code, with a search for lower electronic states, 2 runs (4 atoms): 103 to 115 s each on 8 vCPUs (Intel Xeon).", "rev-vdW-DF2 single point of a molecule in the DFT code, with a search for lower electronic states (4 atoms): 51 s on 8 vCPUs (Intel Xeon).", "RPBE single point of a molecule in the DFT code, with a search for lower electronic states (4 atoms): 31 s on 8 vCPUs (Intel Xeon).", "rev-vdW-DF2 single point, with a search for lower electronic states, 2 runs (68 atoms): 1,454 to 1,656 s each on 32 vCPUs (Intel Xeon).", "RPBE single point, with a search for lower electronic states, 2 runs (68 atoms): 479 to 545 s each on 32 vCPUs (Intel Xeon).", "rev-vdW-DF2 single points on 3 structures in the DFT code, with a search for lower electronic states (68 atoms): 5,211 s on 32 vCPUs (Intel Xeon).", "RPBE single points on 3 structures in the DFT code, with a search for lower electronic states (68 atoms): 1,763 s on 32 vCPUs (AMD EPYC).", "r²SCAN+rVV10 force constants by finite differences in the DFT code, 4 runs (64 to 68 atoms): 1,565 to 3,125 s each on 32 vCPUs (Intel Xeon).", "r²SCAN+rVV10 force constants by finite differences in the DFT code (4 atoms): 267 s on 8 vCPUs (Intel Xeon)."]}